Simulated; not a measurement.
{"formula": "Ir4Zn2InSn", "space_group": "P4/mmm", "property": "electric field gradients and quadrupole couplings", "method": {"name": "r²SCAN", "program": "dft", "known_error": "These runs use's own PAW data, which differ from the ground state's."}, "notes": ["The gradients are for atoms at rest. Vzz is the tensor's principal value of largest size. A coupling is the size of eQVzz/h, for the isotope's tabulated quadrupole moment Q (Stone, IAEA, INDC(NDS)-0833, 2021). A site's number counts its element's sites in the structure's order.", "Spin–orbit coupling is left out, which can move the gradients at and beside Ir, In and Sn. In our tests it moved some heavy elements' by next to nothing, and Bi's in Bi₂Se₃ by over half."], "caution": "Some of these results are doubtful; see the notes after them.", "values": {"sites": {"Ir": {"Vzz_1e21_V_per_m2": -2.1, "asymmetry": 0.77, "Vzz_axis": "at right angles to c", "isotope": "191Ir", "quadrupole_coupling_size_MHz": 41.4, "highest_NQR_line_MHz": 22.7}, "Zn1": {"Vzz_1e21_V_per_m2": -0.84, "asymmetry": 0.0, "isotope": "67Zn", "quadrupole_coupling_size_MHz": 2.49, "highest_NQR_line_MHz": 0.746}, "Zn2": {"Vzz_1e21_V_per_m2": 0.85, "asymmetry": 0.0, "isotope": "67Zn", "quadrupole_coupling_size_MHz": 2.49, "highest_NQR_line_MHz": 0.748}, "In": {"Vzz_1e21_V_per_m2": -0.33, "asymmetry": 0.0, "isotope": "115In", "quadrupole_coupling_size_MHz": 6.2, "highest_NQR_line_MHz": 1.03}, "Sn": {"Vzz_1e21_V_per_m2": 0.29, "asymmetry": 0.0}}}, "structure": {"cell": {"a": 4.411, "c": 6.248}, "sites": [["Ir", "4i", 0, 0.5, 0.2463], ["Zn", "1a", 0, 0, 0], ["Zn", "1d", 0.5, 0.5, 0.5], ["In", "1b", 0, 0, 0.5], ["Sn", "1c", 0.5, 0.5, 0]], "relaxed_in": "r²SCAN", "starting_structure": "a calculated one from the Open Quantum Materials Database"}, "ground_state": {"method": "r²SCAN", "program": "dft", "energy_above_hull_meV_per_atom": 46, "magnetic_order": "none"}, "notes_on_the_results": {"notes": ["At Ir, a coarser mesh of k-points changes the gradient by 7%.", "By Löwdin's projections in the DFT code, Ir's d orbitals hold 8.36 electrons, and dxy + dx²−y² − (dxz + dyz)/2 − dz² is −0.03, with z along the axis of Vzz. These counts move charge from anions to cations, so they compare only between sites with like neighbours, and to about 0.03 electron. A positive imbalance makes Vzz more positive, but uneven p orbitals, which aren't counted, often outweigh it.", "The gradient at Ir is less sure than the known error says.", "At Zn1, Zn2, In and Sn, a coarser mesh of k-points may change the gradient by up to a quarter, or by 0.04 × 10²¹ V/m² where it is small."]}, "run_times": {"this_property": ["r²SCAN single point with electric field gradients (8 atoms, 3,042 k-points): 80 s on 4 vCPUs (Intel Xeon).", "r²SCAN single point with electric field gradients on a coarser k-mesh as a check (8 atoms, 1,400 k-points): 48 s on 4 vCPUs (Intel Xeon).", "r²SCAN single point (8 atoms, 720 k-points): 23 s on 4 vCPUs (AMD EPYC).", "Together these used 10 vCPU-minutes."]}}